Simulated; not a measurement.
{"formula": "MgGa6", "space_group": "P4/nbm", "property": "plasma frequency and Fermi velocity", "method": {"name": "r²SCAN", "program": "The DFT code and BoltzTraP2 26.3.1", "known_error": "In our tests on 28 metals, its plasma frequencies missed the measured ones by 13% in the median and were mostly too high, most of all in the magnets Fe and FeSn, at 1.7 and 2.6 times the measured."}, "notes": ["BoltzTraP2 interpolated the bands from 525 irreducible k-points. The sums over the Fermi surface are at 300 K, without spin–orbit coupling. The plasma frequency is Drude's, unscreened. All electrons are taken to have one mean free path λ, which isn't calculated. Correlations that make electrons heavier are left out."], "structure": {"origin_choice": 2, "cell": {"a": 6.012, "c": 7.245}, "sites": [["Mg", "2c", 0.75, 0.25, 0], ["Ga", "4g", 0.25, 0.25, 0.1694], ["Ga", "8m", 0.0832, 0.9168, 0.3526]], "relaxed_in": "r²SCAN", "starting_structure": "a calculated one, made by putting other elements into a structure from the Materials Project or the Crystallography Open Database and relaxing it with the learned potential PET-OMat"}, "values": {"plasma_frequency_eV": 5.56, "rms_fermi_velocity_1e5_m_per_s": 8.55, "resistivity_times_mean_free_path_1e-16_ohm_m2": 14.3, "lowest_plasma_frequency_eV": 4.76, "highest_plasma_frequency_eV": 5.92, "resistivity_times_mean_free_path_along_best_axis_1e-16_ohm_m2": 13.2, "resistivity_times_mean_free_path_along_worst_axis_1e-16_ohm_m2": 17.4}, "ground_state": {"method": "r²SCAN", "program": "dft", "energy_above_hull_meV_per_atom": 61, "magnetic_order": "none"}, "notes_on_the_results": {"notes": ["The plasma frequency is 5.92 eV in the ab plane and 4.76 along c, with a root mean square of 5.56. On their own k-mesh, these sums have 0.30 states per eV and atom at the Fermi level.", "The resistivity times λ is 13.2 × 10⁻¹⁶ Ω m² in the ab plane and 17.4 along c, with a harmonic mean of 14.3."]}, "run_times": {"this_property": ["r²SCAN single point with band energies, 7 runs (14 atoms, 192 k-points): from 8 s (bands at 42 k-points) to 26 s (bands at 320 k-points) on 16 vCPUs (AMD EPYC), summing to 2.0 min.", "BoltzTraP2, band interpolation and Boltzmann transport, 4 runs (14 atoms, 8 bands): from 11 s (42 irreducible k-points) to 12 s (525 irreducible k-points) on 4 vCPUs (Intel Xeon), summing to 46 s.", "Together these used 36 vCPU-minutes."]}}